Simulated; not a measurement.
{"formula": "Ni2Mo3O8", "space_group": "P6_3mc", "property": "the band gap in LAK, TASK, mTASK or HLE17, semilocal stand-ins for a hybrid", "method": {"name": "a meta-GGA made for gaps, starting from the crystal as relaxed in r²SCAN+U (U = 2.4 eV on Ni and 2.7 eV on Mo)", "program": "VASP 6.6.1", "settings": {"functional": "TASK"}, "run_in": "TASK", "in_general": "Each meta-GGA is self-consistent on the ground state's structure and magnetic order, without spin–orbit coupling. Against measured gaps, our mean signed errors for s–p semiconductors and for insulators over 4.5 eV were: TASK +0.1 and −0.5 eV, mTASK +0.4 and +0.5, LAK −0.2 and −2.4, HLE17 −0.3 and −1.7, and r²SCAN −0.6 and −2.5. All were low for oxides with empty d shells, and TASK averaged −0.7 in oxides and fluorides. VASP gives the levels, and our own scripts find the band edges. Any check in GPAW calls Libxc through a wrapper of our own for LAK and HLE17, and makes some of its PAW files afresh."}, "values": {"band_gap_in_TASK_in_eV": 1.17, "excess_of_the_least_direct_gap_over_the_band_gap_in_TASK_in_eV": 0.08}, "structure": {"cell": {"a": 5.745, "c": 9.937}, "sites": [["Ni", "2b", "1/3", "2/3", 0], ["Ni", "2b", "1/3", "2/3", 0.438], ["Mo", "6c", 0.1455, 0.8545, 0.7007], ["O", "2a", 0, 0, 0.0584], ["O", "2b", "1/3", "2/3", 0.8027], ["O", "6c", 0.1691, 0.8309, 0.3165], ["O", "6c", 0.4886, 0.5114, 0.5843]], "relaxed_in": "r²SCAN+U (U = 2.4 eV on Ni and 2.7 eV on Mo)", "starting_structure": "a calculated one from the Materials Cloud three-dimensional crystals database, as copied in the data set Massive Atomic Diversity"}, "notes_on_the_results": {"notes": ["Band gap in TASK, by VASP, on the structure and in the magnetic order that r²SCAN+U gave: 1.17 eV, indirect, from M to a point near k = (0.29, 0.29, 0). Both edges belong to the minority spin. The least direct gap within one spin is 1.25 eV, at M. It has no U, but was started by a run in r²SCAN with one, in the ground state's filling of the d orbitals, and kept that filling. Here k is in the reciprocal axes of the conventional cell.", "Band gap in r²SCAN+U itself, by our DFT code in the ground state: 2.25 eV, indirect, from M to K.", "Moments within atomic spheres in TASK: Ni 1.67 μB (r²SCAN+U has 1.69)."]}, "run_times": {"this_calculation": ["VASP, TASK ground state and band-edge search, including its r²SCAN+U start (26 atoms, 48 k-points, spin-polarised): 67 min on 16 vCPUs (Intel Xeon)."]}}